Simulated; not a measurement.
{"formula": "CaAgSb", "space_group": "F-43m", "property": "refractive index and optical absorption", "method": {"name": "r²SCAN+rVV10 by independent particles, moved to HSE06's gap, without excitons, local fields, phonons or spin–orbit coupling", "program": "dft", "known_error": "In our tests on 54 crystals with direct gaps over 1.2 eV, it missed the refractive index measured below the gap by 3% on average, while Abbe numbers were about a quarter too high, and absorption near the edge was often only half the measured."}, "notes": ["The onsets share the error of HSE06's gap. In our tests on 80 compounds of Cu or Ag, HSE06 missed the measured gap by 0.35 eV on average, and was usually too narrow.", "The remaining notes are on the crystal's structure and ground state.", "With spin–orbit coupling a gap in r²SCAN+rVV10 is usually too narrow, so it needn't be nearer the real one than the gap without."], "caution": "Some of these results are doubtful; see the notes after them.", "values": {"refractive_index_at_long_wavelengths": 3.64, "electronic_permittivity": 13.2, "refractive_index_at_589_nm": 4.29, "abbe_number": null, "onset_of_direct_absorption_at_1_per_μm_eV": 1.0, "onset_above_band_gap_eV": 0.43, "onset_of_direct_absorption_at_10_per_μm_eV": 1.56, "direct_absorption_at_589_nm_per_μm": 27, "efficiency_of_an_ideal_solar_cell_0.5_μm_thick_by_direct_absorption_percent": 13.2}, "structure": {"cell": {"a": 6.756}, "sites": [["Ca", "4a", 0, 0, 0], ["Ag", "4c", 0.25, 0.25, 0.25], ["Sb", "4b", 0.5, 0.5, 0.5]], "relaxed_in": "r²SCAN+rVV10", "starting_structure": "a calculated one from the Alexandria database"}, "ground_state": {"method": "r²SCAN+rVV10", "program": "dft", "energy_above_hull_meV_per_atom": 69, "magnetic_order": "none"}, "notes_on_the_results": {"notes": ["Every transition is moved up by 0.21 eV, which makes the least direct gap 0.90 eV, as in HSE06. The band gap in HSE06 is 0.57 eV, and without phonons nothing is absorbed between the two.", "The transition across r²SCAN+rVV10's least direct gap, at Γ, is allowed: its Kane energy 2|p|²/m is 12.70 eV, as a mean over polarisations. That is summed over the 3 transitions within about 0.03 eV of the lowest.", "Up to 8 eV, the mean ε₂, smoothed by 0.1 eV, has peaks of 19 at 2.9 eV and 11 at 4.6 eV.", "Light of 589 nm lies above the direct gap, so the index there is the real part of a complex one, which we haven't tested and which can change fast with the wavelength. The index doesn't rise from 656 nm to 486, where it is 4.32 and 4.20, so it has no Abbe number.", "Sunlight (AM1.5G) offers 63.8 mA/cm² above the band gap of 0.57 eV, of which a film 500 nm thick on a mirror, with no reflection at its front, absorbs 48.2 by direct transitions. With only the radiative loss of a perfect absorber with that gap, a film's efficiency would be 13.2%.", "Spin–orbit coupling, which is left out, narrows the least direct gap by 0.20 eV, and may move the onsets by as much. A solar cell's efficiency could be far from this one.", "The remaining notes are on the crystal's structure and ground state.", "The crystal lies 69 meV per atom above another structure of this formula, one built by analogy with a form of CaAgAs, in space group P-62m.", "Another structure of this formula, a measured one (COD 1509165) in space group Pnma, lies 61 meV per atom below the crystal.", "In r²SCAN+rVV10, a gap as narrow as this crystal's is often half the real one, or less."]}, "run_times": {"this_property": ["HSE06 single point (3 atoms, 6×6×6 k-mesh): 9 s on 16 vCPUs (Intel Xeon).", "HSE06 single point with band energies (3 atoms, 6×6×6 k-mesh, bands at 2 k-points): 13 s on 16 vCPUs (Intel Xeon).", "r²SCAN+rVV10 single point with independent-particle optics (3 atoms, 432 k-points, 42 bands, k·p interpolation between the k-points): 18 s on 4 vCPUs (Intel Xeon).", "r²SCAN+rVV10 single point with independent-particle optics (3 atoms, 432 k-points, 1 k-point for the optics, 11 empty bands): 10 s on 4 vCPUs (Intel Xeon).", "Together these used 7.7 vCPU-minutes."]}}